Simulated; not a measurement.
{"formula": "GaCrGeO6", "space_group": "P4_2nm", "property": "relaxed structure and formation energy", "method": {"name": "r²SCAN+U (U = 1 eV on Cr)", "program": "dft", "known_error": "On oxides and halides with a U in our tests, it missed measured formation enthalpies by 0.03 eV per atom and volumes by 1% on average. Its competing phases and elements may have used any of our builds. Put on one zero, their energies agreed within 0.13 meV per atom in nine of ten, but about one magnetic run in fifty ended in another state."}, "notes": ["A learned potential took the relaxation's first steps, and DFT finished it. No distortion of lower symmetry was looked for, except any that an order of spins or orbitals brings, so the crystal may be unstable against one.", "The hull is built from a list of measured and predicted phases of these elements, in the same method. Most of those were relaxed by a learned potential and then loosely by DFT, which in a few left the potential's cell as it was.", "The energies of the metals with a U, and of O₂, F₂ and Cl₂, each have a shift that is fitted to measured formation enthalpies.", "A label such as O1 counts that element's sites, in the structure's order.", "Our list of phases has no other structure of this formula, so none was compared.", "r²SCAN+U can choose the wrong magnetic order, or give one to a crystal that really has none."], "caution": "Some of these results are doubtful; see the notes after them.", "structure": {"cell": {"a": 4.425, "c": 8.733}, "sites": [["Ga", "2a", 0, 0, 0], ["Cr", "2a", 0, 0, 0.3337], ["Ge", "2a", 0, 0, 0.667], ["O", "4c", 0.1889, 0.1889, 0.4978], ["O", "4c", 0.1996, 0.1996, 0.1717], ["O", "4c", 0.2031, 0.2031, 0.8274]], "relaxed_in": "r²SCAN+U (U = 1 eV on Cr)", "before_relaxation": {"source": "a calculated one from the Alexandria database", "space_group": "P4_2nm", "cell": {"a": 4.506, "c": 8.883}, "sites": [["Ga", "2a", 0, 0, 0], ["Cr", "2a", 0, 0, 0.3336], ["Ge", "2a", 0, 0, 0.6677], ["O", "4c", 0.1894, 0.1894, 0.5003], ["O", "4c", 0.1994, 0.1994, 0.1714], ["O", "4c", 0.2006, 0.2006, 0.8285]]}}, "values": {"formation_energy_eV_per_atom": -1.847, "energy_above_hull_meV_per_atom": 91, "band_gap_eV": 0.0, "states_at_fermi_level_per_eV_per_atom": 0.05, "unenhanced_sommerfeld_coefficient_mJ_per_K2_per_mol_of_atoms": 0.12, "density_g_per_cm3": 5.64, "volume_Å3_per_atom": 9.5, "magnetic_order": "ferromagnetic", "kind_of_order_is_decided_in_this_method": false, "net_moment_μB_per_formula_unit": 1.0, "dimensions_of_bonding": 3, "is_polar": true, "nearest_neighbours_Å": {"Cr–O": 1.86, "Ge–O": 1.88, "Ga–O": 1.95}, "neighbours": {"Ga": "6 O (4 at 1.95 and 2 at 1.97 Å) [GaO₆ octahedron, angles 80 to 100°]", "Cr": "6 O (4 at 1.86 and 2 at 1.89 Å) [CrO₆ octahedron, angles 79 to 99°]", "Ge": "6 O (2 at 1.88 and 4 at 1.89 Å) [GeO₆ octahedron, angles 77 to 99°]", "O1": "1 Cr at 1.86 Å, 1 Ge at 1.89 Å and 1 Ga at 1.95 Å", "O2": "1 Ge at 1.88 Å, 1 Cr at 1.89 Å and 1 Ga at 1.95 Å", "O3": "1 Cr at 1.86 Å, 1 Ge at 1.89 Å and 1 Ga at 1.97 Å"}, "shortest_distances_of_other_pairs_Å": {"Ga–Ge": 2.91, "Cr–Ge": 2.91, "Ga–Cr": 2.91}, "lowest_mixture_of_other_formulas": [{"formula": "Cr5O12", "space_group": "Pbcn", "share_of_atoms": 0.378, "formation_energy_eV_per_atom": -1.84, "structure_is_from": "the Materials Project"}, {"formula": "GeO2", "space_group": "P4_2/mnm", "share_of_atoms": 0.333, "formation_energy_eV_per_atom": -1.917, "structure_is_from": "the Materials Project"}, {"formula": "Ga2O3", "space_group": "C2/m", "share_of_atoms": 0.278, "formation_energy_eV_per_atom": -2.176, "structure_is_from": "the Materials Project"}, {"formula": "O2", "share_of_atoms": 0.011}], "energy_above_that_mixture_meV_per_atom": 91}, "notes_on_the_results": {"notes": ["The states at the Fermi level are averaged over about 0.1 eV. Its bands overlap so little that this average may be what gives it most of them, so they and the Sommerfeld coefficient are only rough.", "Through its 6 O, Ga shares edges with 1 Cr and 1 Ge, and corners with 4 Cr and 4 Ge. Through its 6 O, Cr shares edges with 1 Ga and 1 Ge, and corners with 4 Ga and 4 Ge. Through its 6 O, Ge shares edges with 1 Ga and 1 Cr, and corners with 4 Ga and 4 Cr.", "The formation energy is relative to α-Ga, Cr's fitted energy, diamond Ge and O₂'s fitted energy.", "The magnetic order is undecided, since the lowest states are too close to rank with confidence.", "Occupations of the d shells' natural orbitals, out of 1 for each spin, with U = 1 eV on Cr: Cr, majority 0.98, 0.49, 0.48, 0.45, 0.42 and minority 0.37 × 2, 0.26, 0.25, 0.11.", "The electrons with a U may settle in several states, and this is the lowest that a search found in this cell.", "It has no gap, as the valence and conduction bands overlap, by at least 0.11 eV.", "The crystal comes out as a metal with its U, which suits insulators: a U favours moments, and an order of charges or orbitals that would open a gap can be missed."]}, "run_times": {"relaxation_and_ground_state": ["The learned potential PET-OMat, first guess at the structure, which DFT may not use (18 atoms): 7 s on 4 vCPUs (AMD EPYC).", "r²SCAN+U single point, 18 runs (18 atoms): from 12 s (75 k-points, spin-polarised) to 38 s (200 k-points, spin-polarised, light settings) on 4 vCPUs (AMD EPYC), summing to 7.0 min.", "r²SCAN+U single point, 13 runs (spin-polarised): from 14 s (18 atoms, 192 k-points, light settings) to 61 s (36 atoms, 256 k-points) on 16 vCPUs, summing to 5.8 min.", "r²SCAN+U search for the lowest filling of the orbitals, 2 runs (18 atoms, 18 k-points, spin-polarised, light settings): 17 to 62 s each on 4 vCPUs (AMD EPYC).", "r²SCAN+U relaxation, 2 runs (18 atoms, 216 k-points, spin-polarised): 45 s (7 steps) and 53 s (5 steps) on 16 vCPUs (Intel Xeon).", "r²SCAN+U single point with band energies, 4 runs (18 atoms, 512 k-points, spin-polarised): from 24 s (bands at 13 k-points) to 69 s (bands at 413 k-points) on 16 vCPUs (AMD EPYC), summing to 2.6 min.", "Together these used 3.2 vCPU-hours."]}}